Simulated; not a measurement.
{"formula": "AsPO4", "space_group": "Pnma", "property": "quasiparticle band gap", "method": {"name": "G₀W₀ from r²SCAN, without phonons or spin–orbit coupling, but for the values that name the coupling", "program": "our DFT code", "known_error": "In our tests on 11 crystals to which it gave over 7 eV, G₀W₀ from r²SCAN missed the measured band gap by 0.45 eV on average and by up to 0.9, and was too wide in all five oxides and too narrow in three of four fluorides."}, "notes": ["For the gap with spin–orbit coupling, each band edge is moved as the coupling moves it in r²SCAN.", "Excitons absorb light below this gap: by some tens of meV in a covalent semiconductor, by up to several tenths of an eV in an oxide, and by 1 to 4 eV where molecular ions or separate groups, such as NO₂⁻ or VO₄³⁻, hold them.", "Our DFT code gives the quasiparticle levels, and our own scripts extrapolate them in plane waves and k-points and interpolate them onto a denser mesh of k-points.", "Coordinates of k are in the reciprocal axes of the conventional cell."], "structure": {"cell": {"a": 8.301, "b": 5.04, "c": 7.108}, "sites": [["As", "4c", 0.2494, 0.25, 0.1998], ["P", "4c", 0.0782, 0.25, 0.819], ["O", "4c", 0.2333, 0.25, 0.9457], ["O", "4c", 0.4208, 0.25, 0.5827], ["O", "8d", 0.0971, 0.0043, 0.6863]], "relaxed_in": "r²SCAN+rVV10", "starting_structure": "a measured one from the Crystallography Open Database"}, "values": {"band_gap_eV": 7.86, "gap_type": "indirect, but nearly direct", "valence_top_at": "Γ", "conduction_bottom_at": "zone-boundary point k = (0, 0.5, 0.5)", "least_direct_gap_eV": 7.9, "least_direct_gap_at": "near k = (0, 0.38, 0.23)", "numerical_error_eV": 0.1, "quasiparticle_weight_at_valence_top": 0.78, "quasiparticle_weight_at_conduction_bottom": 0.84, "gap_between_the_same_states_in_r²SCAN_eV": 5.48, "gap_between_the_same_states_with_bare_exchange_eV": 15.5, "band_gap_with_spin_orbit_eV": 7.86, "least_direct_gap_with_spin_orbit_eV": 7.89}, "ground_state": {"method": "r²SCAN+rVV10", "program": "our DFT code", "energy_above_hull_meV_per_atom": 0, "band_gap_eV": 5.43, "magnetic_order": "none"}, "notes_on_the_results": {"notes": ["G₀W₀ starts from r²SCAN without rVV10, whose gap on this structure is 5.46 eV.", "Other k-points, in another valley or along a flat band, lie so near an edge in energy that whether the gap is direct is too close to tell. Taken at face value, the valence band is 0.03 eV lower at a point near k = (0, 0.32, 0.16) than at Γ, and the conduction band is about as high at a point near k = (0, 0.38, 0.23) as at the zone-boundary point k = (0, 0.5, 0.5).", "On 24 k-points, with the screening and the empty bands cut off at 100 eV, G₀W₀'s gap is an unconverged 7.43 eV. Extrapolating the mesh, from 12 and 24 points, changes that by 0.00 eV. Extrapolating the basis, by runs with harder PAW files and cutoffs of up to 260 eV on a coarser mesh, and by a remainder that is fitted to higher cutoffs in small cells, changes it by +0.44 eV. An edge lies between the mesh's points, where the correction is interpolated. The numerical error is about ±0.10 eV, mostly from the basis.", "Leaving out phonons usually makes so wide a gap wider than the real one, but G₀W₀ itself can fall short here, and the two errors then partly cancel: against measured gaps with the phonons' narrowing removed, G₀W₀ from r²SCAN was 0.3 eV too narrow in MgO and 0.9 in LiF.", "Spin–orbit coupling changes r²SCAN's gap by under 0.02 eV.", "The remaining notes are on the crystal's structure and ground state.", "An estimate puts this formula's other structure higher. It rests on a stored DFT result in VASP's r²SCAN+D4, shifted by a fit to the scale of our DFT code's r²SCAN+rVV10. Only the shift depends on a structure that a learned potential relaxed."]}, "run_times": {"this_property": ["Our DFT code, G₀W₀@r²SCAN quasiparticle energies with their ground state, 4 runs (24 atoms): from 18 s (2 k-points, 763 bands, 100 eV screening cutoff) to 55 s (2 k-points, 1,519 bands, 165 eV screening cutoff) on 4 vCPUs (AMD EPYC), summing to 2.5 min.", "Our DFT code, G₀W₀@r²SCAN quasiparticle energies with their ground state, 2 runs (24 atoms): 38 s (24 k-points, 763 bands, 100 eV screening cutoff) and 38 s (2 k-points, 2,919 bands, 260 eV screening cutoff) on 16 vCPUs (AMD EPYC).", "Our DFT code, r²SCAN+rVV10 single point with band energies, 2 runs (24 atoms, 36 k-points): 9 s (bands at 3 k-points) and 10 s (bands at 10 k-points) on 4 vCPUs (AMD EPYC).", "Our DFT code, r²SCAN single point (24 atoms, 36 k-points): 13 s on 4 vCPUs (AMD EPYC).", "Our DFT code, r²SCAN single point (24 atoms, 144 k-points): 14 s on 16 vCPUs (AMD EPYC).", "Our DFT code, r²SCAN single point with band energies, 2 runs (24 atoms, 36 k-points): 8 s (bands at 47 k-points) and 19 s (bands at 81 k-points) on 16 vCPUs (AMD EPYC).", "Our DFT code, r²SCAN single point with band energies (24 atoms, 36 k-points, bands at 14 k-points): 14 s on 4 vCPUs (AMD EPYC).", "Our DFT code, r²SCAN+SOC single point with band energies (24 atoms, 36 k-points, with a search for the band edges over many further k-points): 16 s on 16 vCPUs (AMD EPYC).", "Our DFT code, r²SCAN single point with band energies (24 atoms, 36 k-points, bands at 1 k-point): 9 s on 4 vCPUs (Intel Xeon 6975P-C).", "Together these used 49 vCPU-minutes."]}}